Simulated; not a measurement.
{"property": "core-level binding energies and their shifts (XPS)", "surface": "bare RuAl(110)", "species": "HfCl4 (hafnium tetrachloride), after a reaction on the surface. It is split into Cl3Hf (bonded to the surface's Al and Ru) and Cl (bonded to the surface's Al and Ru). Within the adsorbate 1 Hf–Cl bond opened.", "structure_from": "r²SCAN+rVV10 in our DFT code relaxed it, after a search with a learned potential. That search was for the whole adsorbate and met this product on the way, so other products may lie lower, and the barrier to it wasn't calculated. In that functional it lies at -2.67 eV from the clean slab and the free adsorbate.", "series": ["Core levels of the products of the adsorption of compounds of Hf on bare RuAl(110), changing the ligands", "Core levels of the products of the adsorption of the compounds MCl4 on bare RuAl(110), changing the central atom M", "Core levels of the products of the adsorption of HfCl4 on bare silicides and aluminides, changing the compound"], "slab": "The slab was cut from the bulk crystal, with 4 atomic layers. The lowest 2 are held at the bulk's places. Here its cell has 32 Ru, 32 Al, Hf and 4 Cl in all, on 1.00 nm², which makes 1.00 of the added species per nm².", "definition": "A binding energy is the energy that takes one electron out of that atom's core shell, with the other electrons relaxed and the nuclei held, as in the main line of an X-ray photoelectron spectrum (XPS). It counts from the Fermi level. For a shift from a gas, the clean face's work function is added. A shift is this line less the other, so that a positive one is a higher binding energy. Its initial-state part is the change in the depth of the shell's Kohn–Sham level without a hole, and its final-state part is the rest, which is negative where the hole is better screened. Satellites, multiplets and vibrations are left out.", "method": "Plane-wave PAW DFT in VASP 6.6.1, in r²SCAN, RPBE and PBEsol, all on that one structure, with a cutoff of 450 eV, real-space projectors, Gaussian smearing of 0.15 eV, a Γ-centred 3×3 mesh, and the Coulomb kernel cut off across the vacuum. The PAW files are Ru, Al_GW, Hf_sv_GW and Cl_GW. Each energy is the difference of two self-consistent total energies, with and without the hole (ΔSCF). The hole is spherical and has no spin, and the rest of the core is frozen. The runs have no spin. The electron goes to the Fermi level. Our own classical correction, for a charge and its mirror image with the calculated dipole, takes out the repulsion of the hole's periodic images. Charges are Bader's, from critic2, and count the hole's own. They're only a rough guide to a shift, since a hole makes its atom's basin swell, and the border between two atoms of one element moves easily. So a species' gain of Bader electrons overstates what the hole draws from the slab, most of all where its atom is bonded to the surface. A bond here is a distance within about 0.4 Å of the sum of two covalent radii.", "scale": "The calculation gives only differences, so each functional is made to match one measured line of each element, which no shift depends on: Hf 4f7/2 at 14.2 eV from the Fermi level in hafnium (as given by the X-Ray Data Booklet); Cl 2p3/2 at 207.39 eV in HCl gas (as given by Beach, 1985); Ru 3d5/2 at 280 eV from the Fermi level in ruthenium (as given by the X-Ray Data Booklet); Al 2p3/2 at 72.7 eV from the Fermi level in aluminium (as given by Preobrajenski et al., 2021).", "known_errors": "Our lab check was on faces of metals, clean and with atoms or small molecules. r²SCAN missed 19 measured shifts of the substrate's own top atoms by 0.07 eV on average, or 20% of their mean size (RPBE by 0.06 eV and PBEsol by 0.06 eV), and by 0.1 at most, and had the right sign in 15 of the 15 of 0.2 eV or more. It missed 34 binding energies by 0.20 eV on average, or 0.05% (RPBE by 0.26 eV and PBEsol by 0.27 eV), and by 0.7 at most. In a change of those from one species or surface to another it missed by 0.29 eV, or 23% of the changes' mean size. That met our own marks. It had no case like this one, with such a species on this sort of substrate, so these values' errors may be larger. A transition metal's own line in a compound is less sure: r²SCAN missed 6 measured shifts of Ti, Cr, Fe and Co between gases by 0.45 eV on average, or 18% (HSE06 by 0.30 eV). The scale of Hf, Ru and Al is set in a metallic crystal, and carries over to other materials less well. On such scales r²SCAN's binding energies of gases were off from measurements by -0.1 to +0.1 eV for Sn, -1.2 to -0.3 eV for Ti, -1.1 to -0.3 eV for Cr, +0.3 to +0.4 eV for Fe and +0.2 to +0.9 eV for Co (at most 0.3%), and no other element was tested. A distance between such a line and another element's has that error too, and shifts between like compounds should be surer. On the molecules by which we chose the PAW files, r²SCAN's shifts differed on average from those of all-electron PySCF, whose whole core relaxes, by 0.04 eV for Hf (2%; 3 molecules; 0.25 eV in the final-state part alone), 0.09 eV for Cl (3%; 7 molecules; 0.03 eV in the final-state part alone), 0.34 eV for Ru (5%; 3 molecules; 0.07 eV in the final-state part alone) and 0.15 eV for Al (6%; 6 molecules; 0.09 eV in the final-state part alone). In tests on Al, Cu or Ru, a line moved by 0.02 eV on average and 0.07 at most with the holes twice as far apart, at the same coverage (6 holes, in PBEsol); by 0.01 eV on average and 0.02 at most with a finer k-mesh (6 holes, in PBEsol); by 0.04 eV on average and 0.14 at most with a cutoff of 600 eV and exact projectors (6 holes, in r²SCAN). At the top of a tall species the holes' distance moved one by 0.11 eV. No thicker slab of a metal was tested. No shift of a surface species from a free molecule was checked against measurements, and such a one also has the error of the face's vacuum level. The lines are for this coverage, and include the field of the species in the other cells. In three PBEsol tests outside metals, a quarter of the coverage moved a line by 0.14 to 0.37 eV, or 14 to 27% of the species' change to the vacuum level. A line also depends on its structure: bonds 0.02 Å shorter moved one molecule's Hf 4f by 0.22 eV.", "not_calculated": "The lines of 1 further sort of atom in or beside the species.", "substrate": {"about": "Its own lines are of a hole in a supercell of 128 atoms of the bulk crystal, at the slab's calculated lattice. The scales' crystals have lattices of their own, so even a pure metal's line can differ a little from the one that sets its scale.", "binding_energy_eV": {"Ru 3d5/2": {"r²SCAN": 278.67, "RPBE": 278.71, "PBEsol": 278.68}, "Al 2p3/2": {"r²SCAN": 71.62, "RPBE": 71.71, "PBEsol": 71.67}}, "clean_face's_work_function_eV": {"r²SCAN": 4.75, "RPBE": 4.58, "PBEsol": 4.8}, "work_function_with_the_species_in_r²SCAN_eV": 5.23}, "lines": [{"line": "Hf 4f7/2", "atom": "Hf1", "which_is": "Hf in Cl3Hf, bonded to 3 Cl, and to 2 Ru and Al of the surface", "atoms_like_it_with_itself": 1, "bond_lengths_ang": {"Cl": [2.33, 2.38, 2.42], "surface Ru": [2.51, 3.11], "surface Al": [3.07]}, "height_over_the_clean_face's_outermost_heavy_atom_ang": 2.3, "binding_energy_eV": {"r²SCAN": 15.55, "RPBE": 15.45, "PBEsol": 15.37}, "shifts": [{"from": "free HfCl4's Hf bonded to 4 Cl", "eV": {"r²SCAN": -3.97, "RPBE": -3.88, "PBEsol": -3.72}, "initial-state_part_in_r²SCAN_eV": -1.14, "final-state_part_in_r²SCAN_eV": -2.83}], "in_r²SCAN": {"bader_charge_without_and_with_the_hole_e": [2.0, 1.69], "species'_gain_of_bader_electrons_with_the_hole": 1.1, "correction_for_the_hole's_images_already_included_eV": -0.01}}, {"line": "Cl 2p3/2", "atom": "Cl2", "which_is": "Cl, bonded to Al and 2 Ru of the surface", "atoms_like_it_with_itself": 1, "bond_lengths_ang": {"surface Al": [2.4], "surface Ru": [2.48, 2.49]}, "height_over_the_clean_face's_outermost_heavy_atom_ang": 1.9, "binding_energy_eV": {"r²SCAN": 198.84, "RPBE": 198.89, "PBEsol": 198.95}, "shifts": [{"from": "free HfCl4's Cl bonded to Hf", "eV": {"r²SCAN": -2.55, "RPBE": -2.56, "PBEsol": -2.39}, "initial-state_part_in_r²SCAN_eV": 0.43, "final-state_part_in_r²SCAN_eV": -2.98}], "in_r²SCAN": {"bader_charge_without_and_with_the_hole_e": [-0.64, -0.12], "species'_gain_of_bader_electrons_with_the_hole": 0.54, "correction_for_the_hole's_images_already_included_eV": -0.01}}, {"line": "Cl 2p3/2", "atom": "Cl3", "which_is": "Cl in Cl3Hf, bonded to Hf, and to Ru of the surface", "atoms_like_it_with_itself": 1, "bond_lengths_ang": {"Hf": [2.42], "surface Ru": [2.49]}, "height_over_the_clean_face's_outermost_heavy_atom_ang": 2.6, "binding_energy_eV": {"r²SCAN": 198.9, "RPBE": 198.95, "PBEsol": 198.99}, "shifts": [{"from": "free HfCl4's Cl bonded to Hf", "eV": {"r²SCAN": -2.48, "RPBE": -2.49, "PBEsol": -2.35}, "initial-state_part_in_r²SCAN_eV": 0.07, "final-state_part_in_r²SCAN_eV": -2.55}], "in_r²SCAN": {"bader_charge_without_and_with_the_hole_e": [-0.59, -0.04], "species'_gain_of_bader_electrons_with_the_hole": 0.62, "correction_for_the_hole's_images_already_included_eV": -0.02}}, {"line": "Cl 2p3/2", "atom": "Cl4", "which_is": "Cl in Cl3Hf, bonded to Hf", "atoms_like_it_with_itself": 1, "bond_lengths_ang": {"Hf": [2.33]}, "height_over_the_clean_face's_outermost_heavy_atom_ang": 3.7, "binding_energy_eV": {"r²SCAN": 198.5, "RPBE": 198.56, "PBEsol": 198.56}, "shifts": [{"from": "free HfCl4's Cl bonded to Hf", "eV": {"r²SCAN": -2.88, "RPBE": -2.89, "PBEsol": -2.78}, "initial-state_part_in_r²SCAN_eV": -0.92, "final-state_part_in_r²SCAN_eV": -1.96}], "in_r²SCAN": {"bader_charge_without_and_with_the_hole_e": [-0.63, 0.04], "species'_gain_of_bader_electrons_with_the_hole": 0.65, "correction_for_the_hole's_images_already_included_eV": -0.11}}, {"line": "Cl 2p3/2", "atom": "Cl5", "which_is": "Cl in Cl3Hf, bonded to Hf", "atoms_like_it_with_itself": 1, "bond_lengths_ang": {"Hf": [2.38]}, "height_over_the_clean_face's_outermost_heavy_atom_ang": 2.9, "binding_energy_eV": {"r²SCAN": 198.61, "RPBE": 198.65, "PBEsol": 198.67}, "shifts": [{"from": "free HfCl4's Cl bonded to Hf", "eV": {"r²SCAN": -2.77, "RPBE": -2.79, "PBEsol": -2.67}, "initial-state_part_in_r²SCAN_eV": -0.43, "final-state_part_in_r²SCAN_eV": -2.34}], "in_r²SCAN": {"bader_charge_without_and_with_the_hole_e": [-0.64, 0.0], "species'_gain_of_bader_electrons_with_the_hole": 0.56, "correction_for_the_hole's_images_already_included_eV": -0.04}}, {"line": "Ru 3d5/2", "atom": "Ru6", "which_is": "surface Ru bonded to 6 Al and 4 Ru, and to Cl and Hf of the species", "atoms_like_it_with_itself": 1, "bond_lengths_ang": {"Al": [2.55, 2.56, 2.57, 2.61, 2.67, 2.68], "Ru": [2.98, 3.06, 3.08, 3.1], "species Cl": [2.49], "species Hf": [3.11]}, "height_over_the_clean_face's_outermost_heavy_atom_ang": 0.2, "binding_energy_eV": {"r²SCAN": 278.82, "RPBE": 278.85, "PBEsol": 278.83}, "shifts": [{"from": "the substrate's own line", "eV": {"r²SCAN": 0.15, "RPBE": 0.14, "PBEsol": 0.15}, "initial-state_part_in_r²SCAN_eV": 0.21, "final-state_part_in_r²SCAN_eV": -0.06}], "in_r²SCAN": {"bader_charge_without_and_with_the_hole_e": [-1.6, -1.44], "correction_for_the_hole's_images_already_included_eV": 0.0}}, {"line": "Al 2p3/2", "atom": "Al7", "which_is": "surface Al bonded to 6 Ru and 3 Al, and to Cl of the species", "atoms_like_it_with_itself": 1, "bond_lengths_ang": {"Ru": [2.53, 2.55, 2.55, 2.56, 2.68, 2.7], "Al": [2.88, 2.94, 2.99], "species Cl": [2.4]}, "height_over_the_clean_face's_outermost_heavy_atom_ang": 0.0, "binding_energy_eV": {"r²SCAN": 72.42, "RPBE": 72.48, "PBEsol": 72.45}, "shifts": [{"from": "the substrate's own line", "eV": {"r²SCAN": 0.8, "RPBE": 0.77, "PBEsol": 0.78}, "initial-state_part_in_r²SCAN_eV": 0.88, "final-state_part_in_r²SCAN_eV": -0.08}], "in_r²SCAN": {"bader_charge_without_and_with_the_hole_e": [1.91, 0.56], "correction_for_the_hole's_images_already_included_eV": 0.0}}, {"line": "Ru 3d5/2", "atom": "Ru8", "which_is": "surface Ru bonded to 6 Al and 4 Ru, and to Hf of the species", "atoms_like_it_with_itself": 1, "bond_lengths_ang": {"Al": [2.56, 2.56, 2.56, 2.59, 2.59, 2.61], "Ru": [2.82, 2.91, 2.97, 3.08], "species Hf": [2.51]}, "height_over_the_clean_face's_outermost_heavy_atom_ang": -0.1, "binding_energy_eV": {"r²SCAN": 278.82, "RPBE": 278.85, "PBEsol": 278.82}, "shifts": [{"from": "the substrate's own line", "eV": {"r²SCAN": 0.16, "RPBE": 0.14, "PBEsol": 0.14}, "initial-state_part_in_r²SCAN_eV": 0.06, "final-state_part_in_r²SCAN_eV": 0.1}], "in_r²SCAN": {"bader_charge_without_and_with_the_hole_e": [-2.18, -2.02], "correction_for_the_hole's_images_already_included_eV": 0.0}}, {"line": "Ru 3d5/2", "atom": "Ru9", "which_is": "surface Ru bonded to 6 Al and 4 Ru, and to Cl of the species", "atoms_like_it_with_itself": 2, "bond_lengths_ang": {"Al": [2.52, 2.57, 2.59, 2.6, 2.62, 2.68], "Ru": [2.92, 3.0, 3.01, 3.05], "species Cl": [2.48]}, "height_over_the_clean_face's_outermost_heavy_atom_ang": 0.0, "binding_energy_eV": {"r²SCAN": 278.63, "RPBE": 278.67, "PBEsol": 278.66}, "shifts": [{"from": "the substrate's own line", "eV": {"r²SCAN": -0.03, "RPBE": -0.04, "PBEsol": -0.02}, "initial-state_part_in_r²SCAN_eV": 0.1, "final-state_part_in_r²SCAN_eV": -0.13}], "in_r²SCAN": {"bader_charge_without_and_with_the_hole_e": [-1.55, -1.42], "correction_for_the_hole's_images_already_included_eV": 0.0}}], "agreement_of_the_functionals": {"shifts_whose_sign_they_agree_on": 8, "shifts_whose_sign_they_disagree_on": 0, "other_shifts_within_0.1_eV_of_zero_in_one_or_more": 1, "their_mean_span": "0.10 eV, or 5% of the shifts' mean size"}, "clean_face's_top_atoms'_binding_energies_in_r²SCAN_eV": ["Ru bonded to 6 Al and 4 Ru, 0.0 Å deep: 278.53", "Al bonded to 6 Ru and 4 Al, 0.0 Å deep: 71.71", "Al bonded to 8 Ru and 6 Al, 2.1 Å deep: 71.68", "Ru bonded to 8 Al and 6 Ru, 2.1 Å deep: 278.81"], "structure": {"about": "In Å, with z along the outward normal. The atoms with lines are numbered, and the rest of the species and the slab's nearest atoms follow.", "cell_ang": [[11.907, 0.0, 0.0], [-5.954, 8.42, 0.0], [0.0, 0.0, 21.0]], "atoms": ["Hf1 0.00 0.00 0.00", "Cl2 0.73 3.77 -0.40", "Cl3 2.34 0.55 0.33", "Cl4 -1.30 1.29 1.44", "Cl5 -0.18 -2.30 0.59", "Ru6 2.24 0.29 -2.14", "Al7 0.72 2.33 -2.32", "Ru8 -0.83 0.28 -2.35", "Ru9 2.19 4.56 -2.25", "Ru -0.73 4.60 -2.24", "Al 3.70 6.57 -2.29", "Ru -0.75 2.45 -4.37", "Ru 2.22 2.43 -4.37", "Al -2.28 0.34 -4.46", "Al 3.74 -1.77 -2.32", "Al 0.74 4.56 -4.36", "Al 0.75 -1.79 -2.38", "Al 0.77 0.32 -4.39", "Al 0.75 6.72 -2.33", "Al -2.22 2.46 -2.27", "Al 3.71 2.44 -2.31", "Al 3.71 4.53 -4.38", "Al 3.70 0.34 -4.37", "Ru -3.65 0.32 -2.29", "Ru -0.75 -1.79 -4.39", "Ru 5.21 0.35 -2.32", "Ru 2.23 6.64 -4.40", "Ru 5.23 4.50 -2.29", "Ru 2.23 -1.77 -4.40"]}, "run_times": ["the ground state of a slab in VASP, in PBEsol and then RPBE and then r²SCAN (69 atoms): 1,166 s on 16 vCPUs (Intel Xeon).", "a core hole of a slab in VASP, in PBEsol and then RPBE and then r²SCAN, 9 runs (69 atoms): 925 to 1,856 s each on 16 vCPUs (AMD EPYC, Intel Xeon)."]}